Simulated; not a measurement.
{"formula": "CsRbI2", "space_group": "P4/mmm", "property": "effective masses", "method": {"name": "r²SCAN+rVV10 without spin–orbit coupling or phonons, as the bare bands' conductivity masses, averaged over each edge's carriers at 300 K", "program": "The DFT code and BoltzTraP2 26.3.1", "known_error": "In our tests against HSE06 with spin–orbit coupling, r²SCAN's mean masses were 8% off for the electrons of 12 semiconductors and 13% off for the holes of nine, which were mostly too light."}, "notes": ["A carrier's mass is the harmonic mean over directions.", "The distance to the next band is the least at one k-point, among the states within 0.1 eV of the edge.", "Spin–orbit coupling on its heavy atoms can change the masses markedly.", "The remaining notes are on the crystal's structure and ground state.", "The gap of a halide in r²SCAN+rVV10 is typically 25 to 35% too narrow, by our tests.", "With spin–orbit coupling a gap in r²SCAN+rVV10 is usually too narrow, so it needn't be nearer the real one than the gap without."], "caution": "Some of these results are doubtful; see the notes after them.", "values": {"electron_mass_mₑ": 0.3, "electron_density_of_states_mass_mₑ": 0.29, "effective_density_of_conduction_states_at_300_K_per_cm3": 4e+18, "conduction_bottom_at": "Γ", "distance_to_the_next_conduction_band_eV": 0.17, "hole_mass_mₑ": 1.0, "hole_masses_by_direction_mₑ": {"in the ab plane": 0.94, "along c": 1.4}, "hole_density_of_states_mass_mₑ": 3.0, "effective_density_of_valence_states_at_300_K_per_cm3": 1.3e+20, "valence_top_at": "X", "distance_to_the_next_valence_band_eV": 0.08}, "structure": {"cell": {"a": 4.447, "c": 8.933}, "sites": [["Cs", "1a", 0, 0, 0], ["Rb", "1b", 0, 0, 0.5], ["I", "2h", 0.5, 0.5, 0.2594]], "relaxed_in": "r²SCAN+rVV10", "starting_structure": "a calculated one from the Alexandria database"}, "ground_state": {"method": "r²SCAN+rVV10", "program": "dft", "energy_above_hull_meV_per_atom": 3, "magnetic_order": "none"}, "notes_on_the_results": {"notes": ["With spin–orbit coupling the valence top is at Z, so the holes' masses may differ from these."]}, "run_times": {"this_property": ["r²SCAN+rVV10 single point with band energies, 2 runs (4 atoms, 75 k-points): 8 s (bands at 40 k-points) and 10 s (bands at 219 k-points) on 4 vCPUs (AMD EPYC).", "r²SCAN+rVV10 single point with band energies, 4 runs (4 atoms, 75 k-points): from 5 s (bands at 250 k-points) to 9 s (bands at 233 k-points) on 16 vCPUs (AMD EPYC), summing to 25 s.", "BoltzTraP2, band interpolation and Boltzmann transport (4 atoms, 8 bands, 710 irreducible k-points): 23 s on 4 vCPUs (AMD EPYC).", "Together these used 9.4 vCPU-minutes."]}}